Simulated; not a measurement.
{"formula": "Zn4P6N12S", "space_group": "I-43m", "property": "quasiparticle band gap", "method": {"name": "G₀W₀ from r²SCAN with the DFT code's correction for the incomplete basis and the self-energy's off-diagonal terms, without phonons or spin–orbit coupling, but for the values that name the coupling", "program": "The DFT code, with the basis correction and the off-diagonal terms from", "known_error": "In our tests on 8 compounds of Zn, G₀W₀ from r²SCAN with the basis correction and the self-energy's diagonal alone missed 4 measured band gaps by 0.3 eV on average (by 11% in the median) and by 0.6 at worst, and was too wide in 3 and too narrow in 1. It lay from 0.13 eV below to 1.20 eV above the 4 measured optical gaps, which excitons can lower, and differed from them by 18% in the median. Spin–orbit coupling was included in those tests. This record also has the off-diagonal terms, which usually narrow the gaps of Zn's oxides. With them and with spin–orbit coupling, in 3 compounds of Zn, G₀W₀ from r²SCAN missed 3 measured band gaps by 0.2 eV on average (by 9% in the median) and by 0.3 at worst, and was too wide in 2 and too narrow in 1."}, "notes": ["For the gap with spin–orbit coupling, each band edge is moved as the coupling moves it in r²SCAN.", "Excitons absorb light below this gap: by some tens of meV in a covalent semiconductor, by up to several tenths of an eV in an oxide, and by 1 to 4 eV where molecular ions or separate groups, such as NO₂⁻ or VO₄³⁻, hold them."], "values": {"band_gap_eV": 6.32, "gap_type": "indirect", "valence_top_at": "N", "conduction_bottom_at": "Γ", "least_direct_gap_eV": 6.48, "least_direct_gap_at": "Γ", "numerical_error_eV": 0.25, "quasiparticle_weight_at_valence_top": 0.8, "quasiparticle_weight_at_conduction_bottom": 0.83, "gap_between_the_same_states_in_r²SCAN_eV": 4.79, "gap_between_the_same_states_with_bare_exchange_eV": 13.5, "band_gap_with_spin_orbit_eV": 6.32, "least_direct_gap_with_spin_orbit_eV": 6.48}, "structure": {"cell": {"a": 8.176}, "sites": [["Zn", "8c", 0.1658, 0.1658, 0.1658], ["P", "12d", 0.25, 0.5, 0], ["N", "24g", 0.1401, 0.1401, 0.41], ["S", "2a", 0, 0, 0]], "relaxed_in": "r²SCAN", "starting_structure": "a calculated one from the Materials Project"}, "ground_state": {"method": "r²SCAN", "program": "dft", "energy_above_hull_meV_per_atom": 0, "band_gap_eV": 4.79, "magnetic_order": "none"}, "notes_on_the_results": {"notes": ["On 32 k-points, with the screening and the empty bands cut off at 100 eV, G₀W₀'s gap is an unconverged 6.02 eV between the two states that form the edges with the basis correction, but before the bands mix. Extrapolating the mesh, from 8 and 32 points, changes that by 0.00 eV. The DFT code's own correction for the incomplete basis, taken from two further runs on that finer mesh, one without it and one with it and with the program's own choice of bands and screening cutoff, changes it by +0.34 eV. The self-energy's off-diagonal terms, which let the bands mix, are from one more run on that mesh, and change the gap by −0.03 eV. The numerical error is about ±0.25 eV, mostly from the basis. The basis's share of that error isn't measured for this crystal, but is taken as 40% of the correction, and at least 0.25 eV. That of the mixing isn't estimated, and is left out.", "Where r²SCAN mixes Zn's filled 3d levels into the valence top, the off-diagonal terms can undo part of that and raise the top, though no second code has checked by how much.", "The weights Z, the gaps between the same states and any remark on the bands' order are for the states before they mix.", "The compact d levels of Zn converge very slowly with the basis in GW, so where they form a band edge, the gap rests on the DFT code's correction for that basis, and may be off by a few tenths of an eV. Its accuracy isn't established for Zn, where the error may be larger.", "Spin–orbit coupling changes r²SCAN's gap by under 0.02 eV.", "The quasiparticle equation is linearised, but for the off-diagonal terms' effect, which is the difference between its roots with and without them. The weights Z are from the runs without the basis correction.", "The DFT code gives the quasiparticle levels and their correction for the basis, and our own scripts extrapolate them in k-points and interpolate them onto a denser mesh of k-points."]}, "run_times": {"this_property": ["G₀W₀@r²SCAN quasiparticle energies with their ground state, 2 runs (23 atoms, 693 bands, 100 eV screening cutoff): 24 s (2×2×2 k-mesh) and 2.1 min (32 k-points) on 4 vCPUs (AMD EPYC).", "r²SCAN single point with band energies (23 atoms, 32 k-points, bands at 3 k-points): 11 s on 4 vCPUs (AMD EPYC).", "G₀W₀@r²SCAN quasiparticle energies without the basis correction, with their ground state (23 atoms, 32 k-points, 693 bands, 100 eV screening cutoff): 2.2 min on 4 vCPUs (Intel Xeon).", "G₀W₀@r²SCAN quasiparticle energies with the basis correction, with their ground state (23 atoms, 32 k-points, 433 bands, 100 eV screening cutoff): 2.5 min on 4 vCPUs (Intel Xeon).", "G₀W₀@r²SCAN quasiparticle energies with the basis correction and off-diagonal terms, with their ground state (23 atoms, 32 k-points, 433 bands, 100 eV screening cutoff): 97 s on 4 vCPUs (Intel Xeon).", "r²SCAN+SOC single point with band energies (23 atoms, 32 k-points, with a search for the band edges over many further k-points): 17 s on 16 vCPUs (AMD EPYC).", "Together these used 41 vCPU-minutes."]}}